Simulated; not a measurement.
{"formula": "C8H5FeNO2S", "space_group": "P-1", "property": "effective masses", "method": {"name": "r²SCAN+rVV10 without spin–orbit coupling or phonons, as the bare bands' conductivity masses, averaged over each edge's carriers at 300 K", "program": "The DFT code and BoltzTraP2 26.3.1"}, "notes": ["A carrier's mass is the harmonic mean over directions.", "The distance to the next band is the least at one k-point, among the states within 0.1 eV of the edge.", "A density-of-states mass gives the effective density of states at 300 K, and can lie under the conductivity mass where a band isn't parabolic.", "Values are capped at 50 mₑ. A heavier mass is only rough, and the interpolation's noise can make it far too light.", "Coordinates of k are in the reciprocal axes of the conventional cell.", "The remaining notes are on the crystal's structure and ground state.", "In a crystal of molecules, the gap in r²SCAN+rVV10 was typically 35 to 45% narrower than by G₀W₀ in our tests."], "structure": {"cell": {"a": 6.651, "b": 6.893, "c": 10.668, "alpha": 93.05, "beta": 94.92, "gamma": 117.6}, "sites": [["N", "2i", 0.1113, 0.3435, 0.137], ["H", "2i", 0.2233, 0.5557, 0.9451], ["H", "2i", 0.2694, 0.6895, 0.7122], ["H", "2i", 0.3071, 0.2098, 0.9496], ["H", "2i", 0.3782, 0.4221, 0.5714], ["H", "2i", 0.3967, 0.1262, 0.7176], ["Fe", "2i", 0.0347, 0.2352, 0.7354], ["C", "2i", 0.1082, 0.2494, 0.2253], ["C", "2i", 0.1328, 0.7153, 0.3805], ["C", "2i", 0.1717, 0.8477, 0.1597], ["C", "2i", 0.2729, 0.4875, 0.8678], ["C", "2i", 0.2961, 0.5567, 0.7448], ["C", "2i", 0.3153, 0.3019, 0.8698], ["C", "2i", 0.3532, 0.4149, 0.6698], ["C", "2i", 0.3668, 0.2612, 0.7482], ["O", "2i", 0.2427, 0.6785, 0.4549], ["O", "2i", 0.3085, 0.9056, 0.0921], ["S", "2i", 0.1058, 0.1204, 0.3531]], "relaxed_in": "r²SCAN+rVV10", "starting_structure": "a measured one from the Crystallography Open Database"}, "values": {"electron_mass_mₑ": 10, "electron_masses_by_direction_mₑ": {"at 8° from a": 5.7, "at 19° from [011]": 14, "at 18° from [01−1]": 26}, "electron_density_of_states_mass_mₑ": 12, "effective_density_of_conduction_states_at_300_K_per_cm3": 1.1e+21, "conduction_bottom_at": "zone-boundary point k = (0.5, 0, 0)", "distance_to_the_next_conduction_band_eV": 0.0, "hole_mass_mₑ": 23, "hole_masses_by_direction_mₑ": {"at 19° from the normal to the ac plane": 11, "at 19° from [1−10]": 41, "at 14° from the normal to the ab plane": "over 50"}, "hole_density_of_states_mass_mₑ": 12, "effective_density_of_valence_states_at_300_K_per_cm3": 1.1e+21, "valence_top_at": "zone-boundary point k = (0.5, −0.5, 0)", "distance_to_the_next_valence_band_eV": 0.0}, "ground_state": {"method": "r²SCAN+rVV10", "program": "dft", "energy_above_hull_meV_per_atom": 341, "magnetic_order": "none"}, "notes_on_the_results": {"notes": ["Holes, whose edge lies at the zone-boundary point k = (0.5, −0.5, 0): 11.3 mₑ at 19° from the normal to the ac plane, 40.9 at 19° from [1−10] and 66 at 14° from the normal to the ab plane, with a harmonic mean of 23.4. Their density-of-states mass, with all bands and valleys, is 12.4 mₑ. At the edge's own wavevector, the next band lies 0.09 eV lower. Among the states within 0.1 eV of the edge, that vertical distance falls to zero."], "on_the_method": {"known_error": "We have no test on crystals of molecules or on bands as narrow as its electrons' and holes', whose masses depend strongly on the functional, and whose real carriers often hop as small polarons."}}, "run_times": {"this_property": ["r²SCAN+rVV10 single point with band energies, 4 runs (36 atoms, 24 k-points): from 20 s (bands at 74 k-points) to 42 s (bands at 320 k-points) on 16 vCPUs (Intel Xeon), summing to 2.2 min.", "BoltzTraP2, band interpolation and Boltzmann transport (36 atoms, 5 bands, 333 irreducible k-points): 3 s on 4 vCPUs (AMD EPYC).", "Together these used 35 vCPU-minutes."]}}